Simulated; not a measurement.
{"formula": "Sr2GeTe2S2", "space_group": "P2_1/m", "property": "band gap under pressure", "method": {"name": "r²SCAN+rVV10, from cells of slightly less and more volume with the shape and atoms relaxed, at 0 K", "program": "dft", "known_error": "In our tests of r²SCAN on nine mostly stiff crystals without moments, the gap's dE/d ln V was on average 1.0 eV from the measured one and its dE/dP 7 meV per GPa, though a soft crystal's error per GPa can be many times that."}, "notes": ["The slopes leave out spin–orbit coupling, which can change them.", "The remaining notes are on the crystal's structure and ground state.", "Without spin–orbit coupling, a narrow gap in r²SCAN+rVV10 of a compound of Sb, Te, Hg or Tl can be too wide as well as too narrow."], "structure": {"cell": {"a": 7.213, "b": 6.843, "c": 8.517, "beta": 106.97}, "sites": [["Sr", "2e", 0.2187, 0.25, 0.0581], ["Sr", "2e", 0.19, 0.25, 0.5451], ["Ge", "2e", 0.7713, 0.25, 0.1885], ["Te", "2e", 0.6071, 0.25, 0.417], ["Te", "2e", 0.5932, 0.25, 0.882], ["S", "4f", 0.0176, 0.5025, 0.7599]], "relaxed_in": "r²SCAN+rVV10", "starting_structure": "a guess, made by putting other elements into a known structure and scaling its cell"}, "values": {"gap_slope_with_pressure_meV_per_GPa": -98.1, "gap_slope_with_log_volume_eV": 3.53, "least_direct_gap_slope_with_log_volume_eV": 2.11, "hydrostatic_bulk_modulus_GPa": 36.0}, "ground_state": {"method": "r²SCAN+rVV10", "program": "dft", "energy_above_hull_meV_per_atom": 17, "band_gap_eV": 0.66, "band_gap_with_spin_orbit_eV": 0.59, "magnetic_order": "none"}, "notes_on_the_results": {"notes": ["With 2% less and more volume (steps of 0.02 in ln V), and the shape and atoms relaxed, the pressure changes by +0.75 and −0.68 GPa, which is a bulk modulus of 36.0 GPa. Each 1% of volume changes a by 0.36%, b by 0.32% and c by 0.33%, and the angles too.", "The r²SCAN+rVV10 gap changes by −72 meV when squeezed and by +69 meV when stretched, so dE/d ln V is 3.53 eV and dE/dP is −98.1 meV per GPa.", "The least direct gap changes by −43 meV when squeezed and by +41 meV when stretched, so its dE/d ln V is 2.11 eV and its dE/dP is −58.6 meV per GPa."]}, "run_times": {"this_property": ["r²SCAN+rVV10 relaxation in a fixed cell, 9 runs (14 atoms, 96 k-points): from 8 s (3 steps) to 33 s (4 steps) on 16 vCPUs, summing to 2.9 min.", "r²SCAN+rVV10 single point with band energies, 3 runs (14 atoms, 60 k-points, bands at 38 k-points): 11 to 15 s each on 16 vCPUs (Intel Xeon), summing to 37 s.", "Together these used 55 vCPU-minutes."]}}